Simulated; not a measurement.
{"formula": "Sr2CaOsO6", "space_group": "P2_1/c", "property": "relaxed structure and formation energy", "method": {"name": "r²SCAN", "program": "dft", "known_error": "On oxides and halides in our tests, it missed measured formation enthalpies by 0.07 eV per atom and volumes by 1% on average. Its competing phases and elements may have used any of our builds. Put on one zero, their energies agreed within 0.13 meV per atom in nine of ten, but about one magnetic run in fifty ended in another state."}, "notes": ["A learned potential took the relaxation's first steps, and DFT finished it. No distortion of lower symmetry was looked for, except any that an order of spins or orbitals brings, so the crystal may be unstable against one.", "The values with spin–orbit coupling rest on a further run, with no atom moved and the spins started along c. All the others leave it out.", "The hull is built from a list of measured and predicted phases of these elements, in the same method. Most of those were relaxed by a learned potential and then loosely by DFT, which in a few left the potential's cell as it was.", "In our tests the cohesive energies of 22 transition metals missed by 0.4 eV per atom on average, and a compound carries its elements' errors in proportion.", "A label such as O1 counts that element's sites, in the structure's order.", "The formation energy is relative to fcc Sr (ferromagnetic in r²SCAN, unlike the real metal; the moments lower that metal by about 8 meV per Sr atom), fcc Ca, hcp Os and O₂ molecules.", "Its gap is called direct or indirect in the zone of the magnetic cell, which is twice as large as the crystal's primitive cell and folds its bands.", "The magnetic orders were compared without spin–orbit coupling, which is strong on Os, and can change which is lowest.", "r²SCAN can choose the wrong magnetic order, or give one to a crystal that really has none."], "caution": "Some of these results are doubtful; see the notes after them.", "values": {"formation_energy_eV_per_atom": -2.509, "energy_above_hull_meV_per_atom": 0, "cohesive_energy_eV_per_atom": 5.59, "band_gap_eV": 0.17, "gap_is_direct": false, "least_direct_gap_eV": 0.24, "density_g_per_cm3": 6.06, "volume_Å3_per_atom": 13.74, "magnetic_order": "antiferromagnetic", "kind_of_order_is_decided_in_this_method": true, "net_moment_μB_per_formula_unit": 0.0, "formation_energy_with_spin_orbit_eV_per_atom": -2.513, "band_gap_with_spin_orbit_eV": 0.12, "dimensions_of_bonding": 3, "is_polar": false, "nearest_neighbours_Å": {"Os–O": 1.91, "Ca–O": 2.26, "Sr–O": 2.52}, "neighbours": {"Sr": "8 O at 2.52 to 2.89 Å [2 more O at 3.29 to 3.35 Å]", "Ca": "6 O (2 at 2.26, 2 at 2.27 and 2 at 2.30 Å) [CaO₆ octahedron]", "Os": "6 O (2 at 1.91, 2 at 1.92 and 2 at 1.94 Å) [OsO₆ octahedron]", "O1": "1 Os at 1.91 Å, 1 Ca at 2.27 Å and 2 Sr at 2.53 and 2.61 Å", "O2": "1 Os at 1.94 Å, 1 Ca at 2.26 Å and 3 Sr (1 at 2.52, 1 at 2.74 and 1 at 2.89 Å)", "O3": "1 Os at 1.92 Å, 1 Ca at 2.30 Å and 3 Sr (1 at 2.55, 1 at 2.74 and 1 at 2.89 Å)"}, "shortest_distances_of_other_pairs_Å": {"Sr–Ca": 3.36, "Sr–Os": 3.38}, "lowest_mixture_of_other_formulas": [{"formula": "Sr11Os4O24", "space_group": "I4_1/a", "share_of_atoms": 0.557, "formation_energy_eV_per_atom": -2.4, "structure_is_from": "the Materials Project"}, {"formula": "Sr3CaOs2O9", "space_group": "P2_1/c", "share_of_atoms": 0.214, "formation_energy_eV_per_atom": -2.382, "structure_is_by_analogy": true}, {"formula": "Ca3OsO6", "space_group": "P2_1/c", "share_of_atoms": 0.143, "formation_energy_eV_per_atom": -2.506, "structure_is_by_analogy": true}, {"formula": "CaO", "space_group": "Fm-3m", "share_of_atoms": 0.086, "formation_energy_eV_per_atom": -3.219, "structure_is_from": "the Materials Project"}], "energy_above_that_mixture_meV_per_atom": -27}, "structure": {"cell": {"a": 5.759, "b": 5.856, "c": 9.974, "beta": 125.22}, "sites": [["Sr", "4e", 0.2591, 0.0422, 0.7484], ["Ca", "2a", 0, 0, 0], ["Os", "2d", 0.5, 0, 0.5], ["O", "4e", 0.1953, 0.0224, 0.2725], ["O", "4e", 0.2735, 0.6933, 0.0417], ["O", "4e", 0.3586, 0.2353, 0.0439]], "relaxed_in": "r²SCAN", "before_relaxation": {"source": "a calculated one from the Alexandria database", "space_group": "P2_1/c", "cell": {"a": 5.797, "b": 5.925, "c": 10.059, "beta": 124.88}, "sites": [["Sr", "4e", 0.2595, 0.0448, 0.7492], ["Ca", "2a", 0, 0, 0], ["Os", "2d", 0.5, 0, 0.5], ["O", "4e", 0.1914, 0.0254, 0.2721], ["O", "4e", 0.2707, 0.6892, 0.0402], ["O", "4e", 0.3619, 0.2315, 0.0464]]}}, "notes_on_the_results": {"notes": ["Through its 8 O, Sr shares faces with 1 Ca and 1 Os, edges with 4 Sr, 2 Ca and 2 Os, and corners with 6 Sr, 1 Ca and 1 Os. Through its 6 O, Ca shares faces with 2 Sr, edges with 4 Sr, and corners with 2 Sr and 6 Os. Through its 6 O, Os shares faces with 2 Sr, edges with 4 Sr, and corners with 2 Sr and 6 Ca.", "Learned potentials relaxed some other structures of this formula and put them higher, and DFT didn't calculate them, so one may still be lower. The nearest is in space group Fm-3m, and is estimated to lie about 45 meV per atom higher.", "The relaxed crystal is itself among the listed phases, one from Alexandria.", "Spin–orbit coupling changes the gap by at most a third, and on average narrows the direct gaps by under a third of the least one, so the bands are taken not to be inverted by it. Its band edges weren't searched for again with spin–orbit coupling, so its gap with that may be too wide.", "Without a U, the gap in r²SCAN of a compound with moments on an open d shell can be several times too narrow."]}, "run_times": {"relaxation_and_ground_state": ["The learned potential PET-MAD, first guess at the structure, which DFT may not use (20 atoms): 10 s on 4 vCPUs (AMD EPYC).", "r²SCAN single point, 2 runs (20 atoms): 23 s (96 k-points, light settings) and 24 s (36 k-points, spin-polarised) on 4 vCPUs (Intel Xeon).", "r²SCAN single point, 16 runs (spin-polarised): from 7 s (20 atoms, 96 k-points, light settings) to 2.1 min (40 atoms, 192 k-points) on 16 vCPUs, summing to 11 min.", "r²SCAN relaxation, 3 runs (spin-polarised): from 38 s (40 atoms, 32 k-points, 5 steps) to 2.6 min (40 atoms, 80 k-points, 7 steps) on 16 vCPUs (Intel Xeon), summing to 4.5 min.", "r²SCAN single point with band energies, 3 runs (40 atoms, spin-polarised): from 18 s (32 k-points, bands at 15 k-points) to 3.8 min (192 k-points, bands at 96 k-points) on 16 vCPUs, summing to 5.0 min.", "r²SCAN+SOC single point with band energies (40 atoms, 32 k-points, bands at 15 k-points): 2.8 min on 16 vCPUs (Intel Xeon).", "Together these used 6.3 vCPU-hours."]}}